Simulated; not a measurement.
{"formula": "Ti4CoIn3", "space_group": "P4/mmm", "property": "relaxed structure and formation energy", "method": {"name": "r²SCAN", "program": "dft", "known_error": "On magnetic metals in our tests, it missed measured formation enthalpies by 0.08 eV per atom and volumes by 2% on average. Its competing phases and elements may have used any of our builds. Put on one zero, their energies agreed within 0.13 meV per atom in nine of ten, but about one magnetic run in fifty ended in another state."}, "notes": ["A learned potential took the relaxation's first steps, and DFT finished it. No distortion of lower symmetry was looked for, except any that an order of spins or orbitals brings, so the crystal may be unstable against one.", "The hull is built from a list of measured and predicted phases of these elements, in the same method. Most of those were relaxed by a learned potential and then loosely by DFT, which in a few left the potential's cell as it was.", "In our tests the cohesive energies of 22 transition metals missed by 0.4 eV per atom on average, and a compound carries its elements' errors in proportion.", "The states at the Fermi level are averaged over about 0.1 eV.", "A label such as Ti1 counts that element's sites, in the structure's order.", "The formation energy is relative to ω-Ti (lower in r²SCAN than its usual form), ferromagnetic fcc Co (lower in r²SCAN than its usual form) and tetragonal In.", "Our list of phases has no other structure of this formula, so none was compared.", "r²SCAN puts the magnetic metals Cr, Fe and Co too low in energy beside many of their compounds, so one that has been made can seem unstable, most of all where that element is among its competing phases. In our tests, the formation energies of CoSb, Co₂P, Zr₂Co, HfCo₂, FeGe, FeSi and Cr₃Si lay about 0.1 to 0.2 eV per atom above measured ones, but those of Pt's alloys with Cr or Fe (CrPt₃, FePt, FePt₃ and Fe₃Pt) lay about as far below.", "r²SCAN can give a metal moments that are too large, or that the real one lacks, and can choose the wrong order."], "caution": "Some of these results are doubtful; see the notes after them.", "structure": {"cell": {"a": 2.976, "c": 15.913}, "sites": [["Ti", "2g", 0, 0, 0.0949], ["Ti", "2g", 0, 0, 0.366], ["Co", "1c", 0.5, 0.5, 0], ["In", "1d", 0.5, 0.5, 0.5], ["In", "2h", 0.5, 0.5, 0.2327]], "relaxed_in": "r²SCAN", "before_relaxation": {"source": "a calculated one from the Alexandria database", "space_group": "P4/mmm", "cell": {"a": 2.949, "c": 16.268}, "sites": [["Ti", "2g", 0, 0, 0.0945], ["Ti", "2g", 0, 0, 0.3673], ["Co", "1c", 0.5, 0.5, 0], ["In", "1d", 0.5, 0.5, 0.5], ["In", "2h", 0.5, 0.5, 0.2329]]}}, "values": {"formation_energy_eV_per_atom": -0.252, "energy_above_hull_meV_per_atom": 47, "cohesive_energy_eV_per_atom": 4.08, "band_gap_eV": 0.0, "states_at_fermi_level_per_eV_per_atom": 0.75, "unenhanced_sommerfeld_coefficient_mJ_per_K2_per_mol_of_atoms": 1.76, "density_g_per_cm3": 7.01, "volume_Å3_per_atom": 17.62, "magnetic_order": "ferrimagnetic", "kind_of_order_is_decided_in_this_method": true, "net_moment_μB_per_formula_unit": 1.0, "dimensions_of_bonding": 3, "is_polar": false, "nearest_neighbours_Å": {"Ti–Co": 2.59, "In–In": 2.98, "Ti–Ti": 2.98}, "neighbours": {"Ti1": "4 Co at 2.59 Å, 5 Ti (4 at 2.98 and 1 at 3.02 Å) and 4 In at 3.04 Å", "Ti2": "4 Ti at 2.98 Å and 8 In (4 at 2.99 and 4 at 3.00 Å) [cuboctahedron]", "Co": "8 Ti at 2.59 Å and 4 Co at 2.98 Å", "In1": "4 In at 2.98 Å and 8 Ti at 3.00 Å [cuboctahedron]", "In2": "4 In at 2.98 Å and 8 Ti (4 at 2.99 and 4 at 3.04 Å) [cuboctahedron]"}, "shortest_distances_of_other_pairs_Å": {"Co–In": 3.7}, "lowest_mixture_of_other_formulas": [{"formula": "TiIn", "space_group": "P4/mmm", "share_of_atoms": 0.75, "formation_energy_eV_per_atom": -0.263, "structure_is_from": "the Materials Project"}, {"formula": "TiCo", "space_group": "Pm-3m", "share_of_atoms": 0.25, "formation_energy_eV_per_atom": -0.408, "structure_is_from": "the Materials Project"}], "energy_above_that_mixture_meV_per_atom": 47}, "notes_on_the_results": {"notes": ["Against the structure on which the magnetic orders were first compared, the lowest one's relaxation strains the crystal by up to 2.1%."]}, "run_times": {"relaxation_and_ground_state": ["The learned potential PET-OMat, first guess at the structure, which DFT may not use (8 atoms): 9 s on 4 vCPUs (AMD EPYC).", "r²SCAN single point, 10 runs: from 9 s (8 atoms, 256 k-points, light settings) to 49 s (8 atoms, 256 k-points, spin-polarised, light settings) on 4 vCPUs (AMD EPYC), summing to 4.8 min.", "r²SCAN single point, 6 runs (spin-polarised): from 17 s (16 atoms, 128 k-points, light settings) to 65 s (32 atoms, 64 k-points, light settings) on 16 vCPUs, summing to 3.4 min.", "r²SCAN relaxation, 3 runs (spin-polarised): from 25 s (8 atoms, 324 k-points, 10 steps) to 74 s (16 atoms, 392 k-points, 4 steps) on 16 vCPUs (AMD EPYC), summing to 2.4 min.", "r²SCAN single point with band energies (16 atoms, 392 k-points, bands at 177 k-points, spin-polarised): 68 s on 16 vCPUs (AMD EPYC).", "Together these used 2.2 vCPU-hours."]}}